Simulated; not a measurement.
{"formula": "NaLiF2", "space_group": "R-3m", "property": "Bader charges", "method": {"name": "r²SCAN, with Bader's analysis of the density", "program": "our DFT code", "known_error": "In our tests on over 100 crystals, our DFT code's and VASP's mean charges of an element differed by 0.01 e in the median, and by about 0.3 e at most, in perchlorates, where our DFT code's match a calculation with all the electrons."}, "notes": ["A Bader charge is not an oxidation state: in a salt it's usually smaller, and in an alloy it also counts how the atoms share the space.", "Our own script averages the atoms' charges, and gives any maximum of the density on a bond between two like atoms of a non-metal or metalloid to those atoms.", "The remaining notes are on the crystal's structure and ground state.", "The gap of a halide in r²SCAN is typically 25 to 35% too narrow, by our tests."], "values": {"mean_charges_e": {"Na": 0.88, "Li": 0.92, "F": -0.9}, "mean_basin_volumes_Å3": {"Na": 7.3, "Li": 3.0, "F": 14.8}}, "structure": {"cell": {"a": 3.033, "c": 15.074}, "sites": [["Na", "3a", 0, 0, 0], ["Li", "3b", 0, 0, 0.5], ["F", "6c", 0, 0, 0.2409]], "relaxed_in": "r²SCAN", "starting_structure": "a calculated one from the Alexandria database"}, "ground_state": {"method": "r²SCAN", "program": "our DFT code", "energy_above_hull_meV_per_atom": 42, "magnetic_order": "none"}, "run_times": {"this_property": ["Our DFT code, r²SCAN single point with Bader charges (4 atoms, 864 k-points): 5 s on 4 vCPUs (Intel Xeon)."]}}